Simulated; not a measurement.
{"formula": "La3Mg2Ni4", "space_group": "C2/m", "property": "plasma frequency and Fermi velocity", "method": {"name": "r²SCAN", "program": "The DFT code and BoltzTraP2 26.3.1", "known_error": "In our tests on 28 metals, its plasma frequencies missed the measured ones by 13% in the median and were mostly too high, most of all in the magnets Fe and FeSn, at 1.7 and 2.6 times the measured."}, "notes": ["BoltzTraP2 interpolated the bands from 2317 irreducible k-points. The sums over the Fermi surface are at 300 K, without spin–orbit coupling. The plasma frequency is Drude's, unscreened. All electrons are taken to have one mean free path λ, which isn't calculated. Correlations that make electrons heavier are left out."], "structure": {"cell": {"a": 10.209, "b": 4.101, "c": 9.189, "beta": 96.1}, "sites": [["La", "2a", 0, 0, 0], ["La", "4i", 0.3736, 0, 0.6208], ["Mg", "4i", 0.3243, 0, 0.2136], ["Ni", "4i", 0.0761, 0, 0.6145], ["Ni", "4i", 0.2823, 0, 0.9314]], "relaxed_in": "r²SCAN", "starting_structure": "a calculated one from the Alexandria database"}, "values": {"plasma_frequency_eV": 2.42, "rms_fermi_velocity_1e5_m_per_s": 3.03, "resistivity_times_mean_free_path_1e-16_ohm_m2": 27.6, "lowest_plasma_frequency_eV": 1.87, "highest_plasma_frequency_eV": 2.73, "resistivity_times_mean_free_path_along_best_axis_1e-16_ohm_m2": 22.7, "resistivity_times_mean_free_path_along_worst_axis_1e-16_ohm_m2": 43.0}, "ground_state": {"method": "r²SCAN", "program": "dft", "energy_above_hull_meV_per_atom": 52, "magnetic_order": "none"}, "notes_on_the_results": {"notes": ["The plasma frequency is 2.73 eV along b, 2.57 at 7° from the normal to the ab plane and 1.87 at 7° from a, with a root mean square of 2.42. On their own k-mesh, these sums have 0.52 states per eV and atom at the Fermi level.", "The resistivity times λ is 22.7 × 10⁻¹⁶ Ω m² along b, 24.2 at 11° from the normal to the ab plane and 43.0 at 11° from a, with a harmonic mean of 27.6."]}, "run_times": {"this_property": ["r²SCAN single point with band energies, 8 runs (9 atoms, 240 k-points): from 9 s (bands at 124 k-points) to 36 s (bands at 1,159 k-points) on 16 vCPUs (AMD EPYC), summing to 3.0 min.", "BoltzTraP2, band interpolation and Boltzmann transport, 4 runs (9 atoms): from 4 s (7 bands, 124 irreducible k-points) to 26 s (7 bands, 2,317 irreducible k-points) on 4 vCPUs (AMD EPYC), summing to 39 s.", "Together these used 50 vCPU-minutes."]}}